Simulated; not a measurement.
{"formula": "Nb7S12", "space_group": "C2/m", "property": "electric field gradients and quadrupole couplings", "method": {"name": "r²SCAN+rVV10", "program": "dft", "known_error": "In our tests on 74 crystals, none a known magnet or with a U, 83 quadrupole couplings lay typically 10% from the measured ones, but small ones can be far off, and in four salts with nearly degenerate d orbitals Fe's Mössbauer splittings were mostly 1.6 to 3 times too large."}, "notes": ["The gradients are for atoms at rest. Vzz is the tensor's principal value of largest size. A coupling is the size of eQVzz/h, for the isotope's tabulated quadrupole moment Q (Stone, IAEA, INDC(NDS)-0833, 2021). A site's number counts its element's sites in the structure's order.", "The gradients are those of the magnetic state, whose order, uneven filling of the orbitals or slight distortion can give a site a gradient or an asymmetry that the structure's symmetry forbids. Where it makes a site's atoms differ, the largest is given. An NQR line leaves out the hyperfine field of that order, which would split it.", "The remaining notes are on the crystal's structure and ground state.", "r²SCAN+rVV10 can give a metal moments that are too large, or that the real one lacks, and can choose the wrong order."], "caution": "Some of these results are doubtful; see the notes after them.", "values": {"sites": {"Nb1": {"Vzz_1e21_V_per_m2": -3.64, "asymmetry": 0.01, "Vzz_axis": "at 51° to its shortest bond (to S)", "isotope": "93Nb", "quadrupole_coupling_size_MHz": 28.1, "highest_NQR_line_MHz": 4.69}, "Nb2": {"Vzz_1e21_V_per_m2": -5.7, "asymmetry": 0.0, "Vzz_axis": "at 51° to its shortest bond (to S)", "isotope": "93Nb", "quadrupole_coupling_size_MHz": 44.1, "highest_NQR_line_MHz": 7.35}, "Nb3": {"Vzz_1e21_V_per_m2": -4.06, "asymmetry": 0.01, "Vzz_axis": "at 51° to its shortest bond (to S)", "isotope": "93Nb", "quadrupole_coupling_size_MHz": 31.4, "highest_NQR_line_MHz": 5.23}, "S1": {"Vzz_1e21_V_per_m2": -3.28, "asymmetry": 0.32, "isotope": "33S", "quadrupole_coupling_size_MHz": 5.51, "highest_NQR_line_MHz": 2.8}, "S2": {"Vzz_1e21_V_per_m2": 1.69, "asymmetry": 0.16, "isotope": "33S", "quadrupole_coupling_size_MHz": 2.83, "highest_NQR_line_MHz": 1.42}, "S3": {"Vzz_1e21_V_per_m2": 1.69, "asymmetry": 0.15, "isotope": "33S", "quadrupole_coupling_size_MHz": 2.84, "highest_NQR_line_MHz": 1.42}, "S4": {"Vzz_1e21_V_per_m2": -3.31, "asymmetry": 0.31, "isotope": "33S", "quadrupole_coupling_size_MHz": 5.56, "highest_NQR_line_MHz": 2.82}}}, "structure": {"cell": {"a": 5.77, "b": 9.993, "c": 12.564, "beta": 98.79}, "sites": [["Nb", "2a", 0, 0, 0], ["Nb", "4i", 0.0848, 0, 0.255], ["Nb", "8j", 0.0845, 0.3333, 0.2535], ["S", "4i", 0.2082, 0, 0.6215], ["S", "4i", 0.2923, 0, 0.8744], ["S", "8j", 0.209, 0.167, 0.1256], ["S", "8j", 0.2067, 0.3329, 0.6216]], "relaxed_in": "r²SCAN+rVV10", "starting_structure": "a guess, made by putting other elements into another crystal's structure, and relaxing or resizing it with learned potentials"}, "ground_state": {"method": "r²SCAN+rVV10", "program": "dft", "energy_above_hull_meV_per_atom": 18, "magnetic_order": "antiferromagnetic", "kind_of_order_is_decided_in_this_method": false}, "notes_on_the_results": {"notes": ["By Löwdin's projections, Nb1's d orbitals hold 4.00 electrons, and dxy + dx²−y² − (dxz + dyz)/2 − dz² is −0.05, with z along the axis of Vzz; Nb2's d orbitals hold 4.13 electrons, and dxy + dx²−y² − (dxz + dyz)/2 − dz² is −0.03, with z along the axis of Vzz; Nb3's d orbitals hold 4.14 electrons, and dxy + dx²−y² − (dxz + dyz)/2 − dz² is +0.04, with z along the axis of Vzz. These counts move charge from anions to cations, so they compare only between sites with like neighbours, and to about 0.03 electron. A positive imbalance makes Vzz more positive, but uneven p orbitals, which aren't counted, often outweigh it.", "At S1, S2, S3 and S4, a coarser mesh of k-points may change the gradient by up to a quarter, or by 0.04 × 10²¹ V/m² where it is small.", "The remaining notes are on the crystal's structure and ground state.", "The magnetic order is undecided, since the lowest states are too close to rank with confidence."]}, "run_times": {"this_property": ["r²SCAN+rVV10 single point with electric field gradients, 2 runs (38 atoms, spin-polarised): 85 s (96 k-points) and 2.0 min (162 k-points) on 16 vCPUs.", "r²SCAN+rVV10 single point (38 atoms, 144 k-points, spin-polarised): 96 s on 16 vCPUs (AMD EPYC).", "Together these used 80 vCPU-minutes."]}}